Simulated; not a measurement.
{"formula": "Eu2ScSbO6", "space_group": "Fm-3m", "property": "effective masses", "method": {"name": "r²SCAN without spin–orbit coupling or phonons, as the bare bands' conductivity masses, averaged over each edge's carriers at 300 K", "program": "The DFT code and BoltzTraP2 26.3.1", "known_error": "We have no test on magnets or on bands as narrow as its holes', whose masses depend strongly on the functional, and whose real carriers often hop as small polarons."}, "notes": ["The distance to the next band is the least at one k-point, among the states within 0.1 eV of the edge.", "A density-of-states mass is that of one band with both spins which would hold as many carriers.", "Spin–orbit coupling on its heavy atoms can change the masses markedly.", "The moments are held in their order, which a real crystal may have lost at 300 K. Another order, even of nearly the same energy, can halve or double a heavy mass.", "r²SCAN puts europium's filled 4f states too high, so the holes here may be theirs where a real crystal's aren't.", "The remaining notes are on the crystal's structure and ground state.", "r²SCAN can make the volume of a compound of divalent Eu 5% too small.", "r²SCAN puts europium's filled 4f states too high, so the real gap may be much wider than r²SCAN's.", "With spin–orbit coupling a gap in r²SCAN is usually too narrow, so it needn't be nearer the real one than the gap without.", "r²SCAN can choose the wrong magnetic order, or give one to a crystal that really has none."], "caution": "Some of these results are doubtful; see the notes after them.", "structure": {"cell": {"a": 8.06}, "sites": [["Eu", "8c", 0.25, 0.25, 0.25], ["Sc", "4a", 0, 0, 0], ["Sb", "4b", 0.5, 0.5, 0.5], ["O", "24e", 0.2561, 0, 0]], "relaxed_in": "r²SCAN", "starting_structure": "a calculated one from the Open Quantum Materials Database"}, "values": {"electron_mass_mₑ": 0.56, "electron_density_of_states_mass_mₑ": 1.1, "effective_density_of_conduction_states_at_300_K_per_cm3": 2.8e+19, "conduction_bottom_at": "Γ", "distance_to_the_next_conduction_band_of_its_spin_eV": 0.31, "distance_to_the_conduction_bottom_of_the_other_spin_eV": 0.01, "hole_mass_mₑ": 28, "hole_density_of_states_mass_mₑ": 36, "effective_density_of_valence_states_at_300_K_per_cm3": 5.5e+21, "valence_top_at": "Γ", "distance_to_the_next_valence_band_of_its_spin_eV": 0.0, "distance_to_the_valence_top_of_the_other_spin_eV": "over 3"}, "ground_state": {"method": "r²SCAN", "program": "dft", "energy_above_hull_meV_per_atom": 84, "magnetic_order": "ferromagnetic"}, "notes_on_the_results": {"notes": ["Holes, whose edge lies at Γ: 28.1 mₑ in all directions. Their density-of-states mass, that of one band with both spins which would hold as many carriers as all their valleys do, is 36.3 mₑ. Three bands of one spin meet at the edge, to within 5 meV. The other spin's edge lies about 3.87 eV lower.", "The gap of these bands, 0.92 eV, is well under HSE06's, 2.97, so their edges may be other states than the real ones, or have other shapes.", "The interpolation failed our checks on a uniform k-mesh of 432 points, so these masses are from one of 1,000, with any finer points near the band edges.", "The remaining notes are on the crystal's structure and ground state.", "Another structure of this formula, one built by analogy with a form of Sr₂ScSbO₆, in space group P2_1/c, lies 28 meV per atom below the crystal.", "Going by its formulas, the lowest mixture of competing phases holds more trivalent Eu than the crystal does. r²SCAN binds that ion too weakly, and so puts the crystal too low against that mixture."]}, "run_times": {"this_property": ["r²SCAN single point with band energies, 6 runs (10 atoms, 8×8×8 k-mesh, spin-polarised): from 14 s (bands at 1 k-point) to 31 s (bands at 11 k-points) on 4 vCPUs (Intel Xeon), summing to 2.3 min.", "r²SCAN single point with band energies, 8 runs (10 atoms, 8×8×8 k-mesh, spin-polarised): from 8 s (bands at 204 k-points) to 20 s (bands at 320 k-points) on 16 vCPUs (Intel Xeon), summing to 2.0 min.", "BoltzTraP2, band interpolation and Boltzmann transport, 2 runs (10 atoms, 18 bands): 18 s (180 irreducible k-points) and 58 s (475 irreducible k-points) on 4 vCPUs (AMD EPYC).", "Together these used 47 vCPU-minutes."]}}